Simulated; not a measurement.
{"property": "migration barrier of a dopant or an impurity", "host": "CdTe", "host_structure": "zinc-blende", "guest": "Mn", "defect": "interstitial Mn", "charge": 2, "unpaired_electrons": 5, "choice_of_charge": "A rough first look in r²SCAN tried the charges +3, +2, +1 and 0, and set aside +3 and 0, for which it had no lowest form that held its carriers. This one was taken as the lowest of the rest over part of the gap. It needn't be the stable one at a given Fermi level.", "definition": "The highest point of the lowest path that was found on which the guest can travel without end in at least one direction, counted from the defect's lowest form (a form is a relaxed local minimum), at a fixed charge and spin. As for diffusion in equilibrium, the path needn't pass through that form, though a guest that starts there has to get out of it first. The guest may take a host atom's site while that atom stays beside it (within 3.3 Å for the lowest form, unless the path has a lower one, and about 4.7 Å on the way, or 0.3 Å more in the larger cell). It leaves out the energy to form the defect, and any trapping at others.", "method": "Plane-wave PAW DFT in our DFT code, on the host's r²SCAN lattice, with the supercell fixed and all atoms free. Forms were relaxed from many starts and joined by climbing-image elastic bands, in r²SCAN at 420 eV, in 64 sites with 2×2×2 k-points. The search then went on from its low forms and hops in 128 sites with one mean-value k-point. In all it took 44 relaxations and 11 bands in r²SCAN. r²SCAN's barrier is from single points on the deciding structures, at 520 eV with 2×2×2 k-points. HSE06's adds to each of those the change from r²SCAN to HSE06 in the 64-site cell, where both relaxed the forms and the bands. HSE06 had no search of its own. The number of unpaired electrons was held, and a path on which it changes could be lower. A charged cell has a uniform background, and no correction, which would nearly cancel in a barrier. There is no zero-point, thermal, spin–orbit or added dispersion term.", "known_errors": "Against measured barriers of interstitials, r²SCAN missed 13 in covalent semiconductors, mostly silicon, by 0.11 eV on average (at worst 0.75 too low); 5 of H, Li and He in TiO₂, SnO₂ and In₂O₃ by 0.42 eV on average (at worst 1.15 too low); and 10 loosely measured ones, most in nitrides, by 0.43 eV on average (at worst 1.15 too low). HSE06 did about as well. None was of a halogen or in HfO₂, ZrO₂ or Al₂O₃, and a measured barrier can include trapping or be along a harder direction. The search can miss a lower form or path. A second one, with other random starts and twice the effort, moved 3 of 97 barriers by over 0.1 eV. VASP, on the same structures, came within 0.02 eV of 18 r²SCAN barriers of closed-shell defects in hosts with a gap, on average, and 0.11 at worst.", "doubts": ["Some of these results are doubtful; see the notes after them."], "migration_barrier_eV": {"r2SCAN": 0.6, "HSE06": 0.61}, "r2SCAN_barrier_is_for_travel": "in all three dimensions", "directions": {"about": "These are r²SCAN's as relaxed, and those by extent count from form A. Directions and planes are in the conventional cell, and stand for their equivalents, which together may span more dimensions than one path does. All but the lowest had a lighter search, and so are upper bounds.", "r2SCAN_barriers_by_extent_of_travel_eV": {"in all three dimensions": 0.6}}, "path": {"about": "Structures and energies here are r²SCAN's as relaxed, before the final single points, and energies count from form A. A letter stands for all of a form's copies by symmetry, and a hop may be taken either way. Up to five of the lowest forms are listed, with those on the path. Other atoms than those named may lie well off their sites.", "forms": {"A": {"r2SCAN_energy_eV": 0.0, "is": "Mn between the sites. Nearest to the guest are 4 Te at 2.79 Å and 6 Cd at 3.43 to 3.44 Å."}, "B": {"r2SCAN_energy_eV": 0.6, "is": "Mn between the sites. Nearest to the guest are 4 Cd at 3.08 to 3.14 Å and 6 Te at 3.09 to 3.26 Å."}, "C": {"r2SCAN_energy_eV": 0.65, "is": "Mn on a site of Cd, with a displaced Cd atom 3.0 Å from it. Nearest to the guest are 4 Te at 2.68 to 2.79 Å and 1 Cd at 3.00 Å."}}, "hops": [{"hop": 1, "between": ["A", "A"], "largest_moves": "Mn by 4.6 Å", "r2SCAN_energies_along_it_eV": [0.0, 0.37, 0.56, 0.6, 0.56, 0.37, 0.0], "is_the_highest": true}], "a_sequence_of_hops_that_repeats": [1], "at_the_highest_saddle": "Nearest to the guest are 6 Te at 3.06 to 3.30 Å and 4 Cd at 3.08 to 3.14 Å."}, "r2SCAN_as_relaxed_by_sites_in_the_supercell_eV": {"64": 0.58, "128": 0.6, "64, for the larger cell's form and saddle": 0.57}, "structures": {"about": "The cells are the host's r²SCAN ones. The atoms are those within 4.5 Å of the guest, in Å from it, as r²SCAN relaxed them. The saddle needn't lie beside the lowest form.", "space_group": "F-43m (216)", "conventional_cell_ang": [[6.557, 0.0, 0.0], [0.0, 6.557, 0.0], [0.0, 0.0, 6.557]], "supercell_ang": [[0.0, 13.115, 13.115], [13.115, 0.0, 13.115], [13.115, 13.115, 0.0]], "lowest_form": ["Mn 0.00 0.00 0.00", "Te 1.61 1.61 1.61", "Te 1.61 -1.61 -1.61", "Te -1.62 1.61 -1.61", "Te -1.61 -1.61 1.61", "Cd 0.00 3.43 0.00", "Cd 0.00 0.00 3.43", "Cd 3.43 0.00 0.00", "Cd 0.00 0.00 -3.43", "Cd 0.00 -3.43 -0.01", "Cd -3.44 0.00 0.00"], "highest_saddle": ["Mn 0.00 0.00 0.00", "Te -3.06 0.00 0.00", "Cd -1.70 -1.82 -1.81", "Cd -1.70 1.81 1.82", "Cd 1.90 1.76 -1.76", "Cd 1.90 -1.77 1.77", "Te 0.09 -0.01 -3.16", "Te 0.09 3.16 0.01", "Te 0.09 -3.17 0.00", "Te 0.09 0.00 3.17", "Te 3.30 0.00 0.00"]}, "notes_on_the_results": {"doubts": ["The lowest form's or the saddle's largest moves, in the smaller cell and then in HSE06, add up to over 0.8 Å, so HSE06's value is less sure."]}, "warnings_in_any_run_including_those_set_aside": {"cutoff_below_recommended": "The cutoff of 420 eV is below the recommended 500 eV.", "changed_orbitals": "An atom's p, d or f electrons moved to other orbitals or atoms between two SCF runs.", "barrier_in_doubt": "The path is highest at an end point, so it has no barrier, to the accuracy of force_tolerance."}, "run_times": ["a first look at one charge, with several r²SCAN relaxations side by side, in our DFT code (65 atoms): 8,904 s on 16 vCPUs (AMD EPYC).", "a stretch of the search, which is many r²SCAN relaxations and elastic bands, in our DFT code, 3 runs (65 to 129 atoms): 2,879 to 6,754 s each on 32 vCPUs (AMD EPYC).", "r²SCAN single point, in our DFT code, 2 runs (65 atoms): 151 to 322 s each on 16 vCPUs (AMD EPYC).", "r²SCAN single point, at the higher cutoff and on the finer mesh, in our DFT code, 2 runs (129 atoms): 902 to 1,035 s each on 16 vCPUs (AMD EPYC).", "relaxations in r²SCAN and then in HSE06, in our DFT code (65 atoms): 786 s on 32 vCPUs (AMD EPYC).", "elastic bands in r²SCAN and then in HSE06, with their ends' relaxations, in our DFT code (65 atoms): 3,597 s on 32 vCPUs (Intel Xeon).", "HSE06 single point, in our DFT code (65 atoms): 1,582 s on 16 vCPUs (AMD EPYC)."]}